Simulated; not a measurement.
{"formula": "CuAuSn6", "space_group": "C2/m", "property": "plasma frequency and Fermi velocity", "method": {"name": "r²SCAN", "program": "The DFT code and BoltzTraP2 26.3.1", "known_error": "In our tests on 28 metals, its plasma frequencies missed the measured ones by 13% in the median and were mostly too high, most of all in the magnets Fe and FeSn, at 1.7 and 2.6 times the measured."}, "notes": ["BoltzTraP2 interpolated the bands from 2858 irreducible k-points. The sums over the Fermi surface are at 300 K, without spin–orbit coupling. The plasma frequency is Drude's, unscreened. All electrons are taken to have one mean free path λ, which isn't calculated. Correlations that make electrons heavier are left out.", "The remaining notes are on the crystal's structure and ground state.", "r²SCAN puts grey tin, the reference for Sn, about 0.1 eV per atom too far below white tin, the metal (against the real difference in Mehl et al., arXiv:2010.07168). So a metal's formation energy can be about 0.1 eV too high for each Sn atom, as our fit to measured intermetallics also finds, with a wide scatter. That changes its energy above the hull only where elemental Sn is a competing phase."], "values": {"plasma_frequency_eV": 3.81, "rms_fermi_velocity_1e5_m_per_s": 5.68, "resistivity_times_mean_free_path_1e-16_ohm_m2": 20.7, "lowest_plasma_frequency_eV": 3.6, "highest_plasma_frequency_eV": 3.98, "resistivity_times_mean_free_path_along_best_axis_1e-16_ohm_m2": 18.8, "resistivity_times_mean_free_path_along_worst_axis_1e-16_ohm_m2": 23.3}, "structure": {"cell": {"a": 13.503, "b": 9.465, "c": 9.475, "beta": 135.51}, "sites": [["Cu", "4e", 0.25, 0.25, 0], ["Au", "4f", 0.25, 0.25, 0.5], ["Sn", "4i", 0.151, 0, 0.5019], ["Sn", "4i", 0.1611, 0, 0.8267], ["Sn", "8j", 0.0108, 0.3422, 0.8552], ["Sn", "8j", 0.1577, 0.3437, 0.6655]], "relaxed_in": "r²SCAN", "starting_structure": "a calculated one from the Alexandria database"}, "ground_state": {"method": "r²SCAN", "program": "dft", "energy_above_hull_meV_per_atom": 104, "magnetic_order": "none"}, "notes_on_the_results": {"notes": ["The plasma frequency is 3.98 eV at 12° from the normal to the ab plane, 3.84 along b and 3.60 at 12° from a, with a root mean square of 3.81. On their own k-mesh, these sums have 0.46 states per eV and atom at the Fermi level.", "The resistivity times λ is 18.8 × 10⁻¹⁶ Ω m² at 14° from the normal to the ab plane, 20.5 along b and 23.3 at 14° from a, with a harmonic mean of 20.7."]}, "run_times": {"this_property": ["r²SCAN single point with band energies, 11 runs (16 atoms, 105 k-points): from 26 s (bands at 57 k-points) to 2.4 min (bands at 953 k-points) on 16 vCPUs, summing to 17 min.", "BoltzTraP2, band interpolation and Boltzmann transport, 5 runs (16 atoms, 9 bands): from 3 s (57 irreducible k-points) to 39 s (2,858 irreducible k-points) on 4 vCPUs (Intel Xeon), summing to 59 s.", "Together these used 4.7 vCPU-hours."]}}